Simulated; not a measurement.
{"formula": "YbPdAl", "space_group": "Pnma", "property": "surface energy and work function", "of": {"face": "(1 0 1)", "termination": "YbPd, with Yb at 0.31 Å beneath it as cut"}, "method": {"name": "r²SCAN on a slab", "program": "dft", "known_error": "In our r²SCAN tests, work functions were 0.2 eV too low on average and up to 0.7 (37 faces of 16 crystals), and five elements' mean surface energies within 21% of measurement; compounds' are untested."}, "notes": ["The surface stress is rough: in our test on one face of a metal, it went from 0.8 to 1.9 N/m with the mesh and the thickness.", "The cut breaks 13.3 Yb–Al (3.27 to 3.31 Å), 13.3 Yb–Pd (2.92 to 3.05 Å), 8.9 Yb–Yb (3.55 Å) and 4.4 Pd–Al (2.67 Å) bonds per nm², for the two new faces together.", "The slab is bare and stoichiometric. A learned potential (PET-OMat) chose its cut and starting positions, from which r²SCAN relaxed it. A reconstruction may have been missed, and no other thickness was tried.", "The values leave out spin–orbit coupling.", "The remaining notes are on the crystal's structure and ground state.", "r²SCAN binds trivalent Yb too weakly, by about 0.6 eV for each Yb atom beyond its usual error, and divalent YbCl₂ by 0.4, in our tests against measurement. It also puts Yb's filled 4f levels too high, which narrows the gap of a compound of divalent Yb or closes it."], "caution": "The crystal's structure or ground state is in some doubt; see the notes after the results.", "structure": {"cell": {"a": 6.952, "b": 4.285, "c": 7.897}, "sites": [["Yb", "4c", 0.0315, 0.25, 0.1774], ["Pd", "4c", 0.2755, 0.25, 0.8764], ["Al", "4c", 0.1387, 0.25, 0.5602]], "relaxed_in": "r²SCAN", "starting_structure": "a calculated one from the Materials Project", "slab": {"atoms": 36, "thickness_A": 15.7, "surface_cell": {"a": 4.29, "b": 10.52, "gamma": 90.0}}}, "values": {"surface_energy_J_per_m2": 1.05, "work_function_eV": 2.97, "tensile_surface_stress_averaged_over_directions_N_per_m": 1.1, "outer_atoms_move_out_from_slab_middle_A": {"Yb": 0.01, "Pd": -0.2}}, "ground_state": {"method": "r²SCAN", "program": "dft", "energy_above_hull_meV_per_atom": 0, "magnetic_order": "none"}, "notes_on_the_results": {"notes": ["The remaining notes are on the crystal's structure and ground state.", "Learned potentials relaxed some other structures of this formula and put them higher, and DFT didn't calculate them, so one may still be lower.", "Spin–orbit coupling takes the ground state's density of states at the Fermi level from 0.91 to 2.11 per eV per atom. So large a change may come from a sharp peak, and is then unreliable."]}, "run_times": {"this_property": ["The learned potential PET-OMat, first guess at the structure, which DFT may not use (12 atoms): 9 s on 4 vCPUs (Intel Xeon).", "The learned potential PET-OMat, screening and relaxations of candidate slabs, 4 runs (at most 112 atoms): from 34 s (1 face) to 2.4 min (13 faces) on 16 vCPUs (Intel Xeon), summing to 4.4 min.", "r²SCAN relaxation in a fixed cell, 3 runs (cell with vacuum, 4 steps): from 42 s (24 atoms, 45 k-points) to 82 s (24 atoms, 54 k-points) on 16 vCPUs, summing to 3.2 min.", "r²SCAN single point, 6 runs: from 26 s (12 atoms, 910 k-points) to 91 s (36 atoms, 78 k-points, cell with vacuum) on 16 vCPUs (Intel Xeon), summing to 4.8 min.", "Together these used 3.3 vCPU-hours.", "These runs were for 3 cuts of its faces together."]}}